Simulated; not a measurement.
{"material": "amorphous Zr₆₀Hf₄₀ oxynitride with 50% N", "family": "amorphous high-κ oxides", "design": {"base": "Hf", "second": "Zr", "second_percent": 60, "third": null, "third_percent": 0, "fourth": null, "fourth_percent": 0, "nitrogen": 50}, "nominal_atomic_percent": {"Hf": 15.38, "N": 30.77, "O": 30.77, "Zr": 23.08}, "method": "One cell of this glass, which learned potentials quenched from the melt and DFT then relaxed. One cell's values scatter about the glass's. Springs kept the hot anions from pairing. So fast a quench leaves more disorder than a real glass has, and the composition may really crystallise or unmix. VASP then calculated the cells in r²SCAN+rVV10 at one k-point, without spin. A cell counts as relaxed if no force is over 0.15 eV/Å. A learned potential proposes how the ions follow a strain or a field, and directions in which it slides are pinned. That can leave one cell's modulus a fifth too high. The moduli are Voigt's averages, an upper bound. Neighbours are counted within 1.32 times the cation's usual distance to its three nearest anions, and their means are over the cations. The mean bond length averages each kind of bond's median. The formation energy is from the elements' crystals and molecules, whose runs had their own cutoff and k-meshes, with no correction. The electrons' responses are plain r²SCAN's. The spectrum is of independent electrons on a finer mesh, with the empty bands raised by HSE06's shift. Tauc's line is fitted where α is 30,000 to 200,000 per cm, and no gap is given where it ends well below the cells' lowest transitions. The index is at 633 nm, from ε∞ in a finite field, with that spectrum's dispersion.", "check_against_measurements": {"summary": "Against measurements on dense films and bulk glasses of oxides and oxynitrides, this method's mean error, and its root-mean-square error in a change, were: density 1% low and 5% (45 cases); Young's modulus 18% low and 21% (29 cases); index 1% high and 3% (34 cases); dielectric constant κ 3% low and 37% (76 cases); Tauc gap 13% low and 23% (31 cases, and 1 with no value). Over amorphous materials of all sorts, they were 1% high and 2% for 50 bond lengths, and 1% high and 13% for 53 coordination numbers. No formation energy or thermal conductivity was compared.", "properties": {"density": {"bar": "met", "least_change_taken_as_resolved": "12%"}, "Young's modulus": {"bar": "missed, with an error in a change of 21% (23% among films), against a bar of 11% and 64% for predicting no change", "least_change_taken_as_resolved": "26%"}, "refractive index": {"bar": "missed, with an error in a change of 4.1% among films, against a bar of 3.5% and 19% for predicting no change", "least_change_taken_as_resolved": "7%"}, "dielectric constant κ": {"bar": "missed, with an error in a change of 37% (45% among films), against a bar of 15% and 90% for predicting no change", "least_change_taken_as_resolved": "57%"}, "Tauc gap": {"bar": "missed, with an error in a change of 23%, against a bar of 9% and 39% for predicting no change", "least_change_taken_as_resolved": "26%"}, "mean bond length": {"bar": "missed, with an error in a change of 2.7% among films, against a bar of 2% and 22% for predicting no change", "least_change_taken_as_resolved": "4%"}, "mean coordination number": {"bar": "missed, with an error in a change of 13% (15% among films), against a bar of 10% and 69% for predicting no change", "least_change_taken_as_resolved": "17%"}}}, "known_limit": "In the comparison with measurements, five of nine films with much La or Zr had a calculated κ of 1.6 to 1.8 times the measured one, though two of LaLuO₃ had a third too little. So a rise in κ that comes from adding either may not be real.", "atoms_in_the_cell": {"Hf": 16, "N": 32, "O": 32, "Zr": 24}, "density_g_per_cm3": 7.335, "youngs_modulus_gpa": 152.613, "mean_coordination": 5.8, "mean_bond_length_angstrom": 2.143, "formation_energy_ev_per_atom": -2.625, "static_dielectric_constant": 28.891, "refractive_index": 2.584, "tauc_gap_ev": 2.971, "bulk_modulus_gpa": 122.257, "shear_modulus_gpa": 59.063, "electronic_dielectric_constant": 6.189, "hse06_gap_between_levels_at_gamma_ev": 3.004, "failures": [], "structure_from_the_learned_potential": {"cubic_cell_side_angstrom": 11.073, "positions_angstrom": {"Hf": [[0.541, 6.15, 3.292], [5.489, 10.502, 5.882], [5.197, 2.202, 3.857], [10.507, 1.208, 8.592], [4.528, 2.753, 6.985], [3.209, 6.095, 7.693], [8.986, 7.601, 9.522], [8.582, 9.25, 6.836], [6.56, 7.735, 0.705], [10.833, 1.782, 4.602], [2.563, 10.973, 3.162], [7.361, 3.12, 9.752], [7.777, 1.644, 6.89], [6.651, 5.465, 7.213], [0.155, 8.386, 0.886], [2.99, 10.553, 10.468]], "N": [[6.684, 9.429, 4.511], [10.664, 6.532, 10.557], [1.823, 7.796, 7.377], [5.937, 3.81, 0.619], [1.245, 9.648, 2.239], [10.128, 8.351, 7.911], [4.686, 6.911, 0.506], [9.911, 9.162, 10.546], [3.917, 1.344, 10.271], [0.362, 2.948, 9.224], [9.496, 8.427, 5.228], [6.278, 0.976, 2.48], [2.737, 5.078, 9.346], [6.504, 7.166, 2.669], [1.816, 10.349, 5.111], [7.517, 7.499, 7.708], [4.684, 4.807, 6.781], [6.587, 4.904, 9.24], [10.131, 7.639, 2.48], [2.638, 2.589, 7.751], [1.727, 4.495, 3.542], [6.83, 1.036, 10.583], [6.742, 10.466, 7.521], [1.961, 8.666, 10.667], [9.857, 2.627, 2.828], [1.668, 6.795, 1.59], [8.749, 1.898, 5.143], [6.119, 2.311, 8.214], [1.401, 10.905, 8.757], [7.084, 6.128, 5.094], [1.063, 7.534, 4.634], [4.706, 8.66, 6.404]], "O": [[4.738, 4.294, 3.397], [3.989, 8.747, 3.343], [0.271, 4.37, 1.129], [3.739, 1.911, 2.301], [4.505, 9.779, 9.498], [7.228, 8.842, 10.02], [4.409, 0.141, 4.162], [1.248, 1.827, 0.601], [8.957, 3.533, 0.035], [9.14, 0.419, 1.549], [7.068, 9.592, 1.372], [8.457, 5.239, 2.612], [7.708, 3.898, 6.514], [7.978, 6.499, 0.069], [2.96, 4.02, 0.485], [1.907, 5.113, 6.392], [0.391, 1.592, 6.647], [8.834, 2.453, 8.426], [7.058, 3.257, 3.553], [10.645, 3.622, 5.477], [4.169, 0.48, 7.19], [3.713, 6.674, 4.902], [3.836, 10.294, 1.288], [9.776, 0.81, 10.349], [3.602, 2.645, 5.125], [1.413, 1.518, 3.387], [6.017, 1.603, 5.639], [10.015, 11.056, 4.017], [9.258, 0.076, 7.336], [10.536, 5.449, 7.545], [4.801, 6.824, 8.739], [9.958, 5.849, 4.618]], "Zr": [[9.477, 5.301, 0.804], [8.497, 7.207, 3.816], [5.702, 10.058, 2.815], [0.832, 8.886, 8.899], [3.252, 4.7, 4.83], [1.422, 5.651, 10.966], [11.027, 9.321, 3.929], [2.669, 8.464, 5.546], [8.698, 4.081, 4.737], [5.591, 7.478, 4.665], [2.045, 3.116, 2.093], [8.338, 10.545, 11.032], [10.308, 2.108, 0.833], [4.82, 5.224, 10.336], [5.573, 0.528, 9.029], [8.303, 1.284, 3.223], [3.184, 8.134, 1.464], [5.281, 1.848, 0.777], [0.586, 3.802, 7.262], [6.367, 4.927, 2.413], [2.167, 0.6, 6.98], [2.32, 2.801, 9.795], [10.886, 7.02, 6.38], [5.817, 8.507, 8.276]]}}, "structure_relaxed_by_dft": {"cubic_cell_side_angstrom": 11.078, "positions_angstrom": {"Hf": [[0.532, 6.167, 3.317], [5.496, 10.5, 5.887], [5.199, 2.209, 3.866], [10.513, 1.177, 8.559], [4.537, 2.752, 6.982], [3.212, 6.095, 7.686], [9.006, 7.571, 9.546], [8.591, 9.253, 6.851], [6.573, 7.723, 0.697], [10.842, 1.854, 4.593], [2.583, 11.029, 3.129], [7.386, 3.093, 9.749], [7.796, 1.662, 6.867], [6.631, 5.481, 7.242], [0.152, 8.415, 0.91], [2.987, 10.573, 10.494]], "N": [[6.706, 9.442, 4.502], [10.638, 6.514, 10.585], [1.834, 7.809, 7.378], [5.936, 3.808, 0.648], [1.225, 9.679, 2.256], [10.137, 8.367, 7.93], [4.688, 6.925, 0.495], [9.886, 9.139, 10.574], [3.924, 1.346, 10.259], [0.347, 2.922, 9.241], [9.532, 8.45, 5.253], [6.291, 0.989, 2.486], [2.729, 5.076, 9.348], [6.528, 7.148, 2.675], [1.818, 10.345, 5.089], [7.52, 7.492, 7.717], [4.664, 4.804, 6.755], [6.553, 4.869, 9.253], [10.136, 7.65, 2.505], [2.628, 2.586, 7.742], [1.71, 4.49, 3.542], [6.83, 1.052, 10.581], [6.738, 10.442, 7.538], [1.96, 8.681, 10.679], [9.901, 2.642, 2.761], [1.652, 6.797, 1.59], [8.758, 1.951, 5.125], [6.143, 2.291, 8.205], [1.389, 10.921, 8.747], [7.079, 6.093, 5.093], [1.079, 7.539, 4.649], [4.722, 8.656, 6.406]], "O": [[4.726, 4.285, 3.397], [4.029, 8.711, 3.305], [0.29, 4.338, 1.082], [3.731, 1.89, 2.309], [4.505, 9.774, 9.537], [7.241, 8.8, 10.039], [4.417, 0.134, 4.161], [1.279, 1.777, 0.585], [8.963, 3.523, 0.013], [9.156, 0.403, 1.534], [7.043, 9.584, 1.366], [8.481, 5.247, 2.657], [7.702, 3.912, 6.564], [7.969, 6.444, 0.093], [2.989, 4.013, 0.476], [1.87, 5.135, 6.402], [0.39, 1.607, 6.636], [8.861, 2.454, 8.412], [7.059, 3.27, 3.567], [10.615, 3.666, 5.499], [4.168, 0.483, 7.184], [3.73, 6.669, 4.917], [3.796, 10.322, 1.311], [9.776, 0.767, 10.312], [3.599, 2.648, 5.134], [1.417, 1.54, 3.393], [6.017, 1.603, 5.641], [10.029, 0.039, 4.027], [9.247, 0.091, 7.298], [10.504, 5.479, 7.598], [4.82, 6.791, 8.706], [9.964, 5.891, 4.658]], "Zr": [[9.476, 5.267, 0.838], [8.522, 7.255, 3.824], [5.71, 10.072, 2.815], [0.851, 8.891, 8.893], [3.245, 4.701, 4.829], [1.4, 5.65, 10.962], [11.068, 9.391, 3.979], [2.697, 8.459, 5.546], [8.649, 4.149, 4.778], [5.613, 7.474, 4.642], [2.04, 3.121, 2.078], [8.334, 10.536, 11.04], [10.337, 2.086, 0.762], [4.802, 5.219, 10.365], [5.575, 0.526, 9.026], [8.339, 1.323, 3.198], [3.177, 8.115, 1.46], [5.291, 1.844, 0.78], [0.541, 3.832, 7.285], [6.379, 4.917, 2.424], [2.164, 0.607, 6.962], [2.316, 2.796, 9.789], [10.899, 7.022, 6.396], [5.819, 8.508, 8.305]]}}, "run_times": ["melt and quench on the learned potential PET-MAD-S 1.6 (with VASP's single points, to correct its pressure), 6 runs (104 atoms): 4,385 to 14,986 s each on 4 vCPUs (AMD EPYC, Intel Xeon).", "r²SCAN+rVV10 relaxation in VASP, 6 runs (104 atoms): 542 to 998 s each on 16 vCPUs (AMD EPYC, Intel Xeon).", "r²SCAN response to a field in VASP, 4 runs (104 atoms): 1,473 to 3,708 s each on 16 vCPUs (AMD EPYC, Intel Xeon).", "r²SCAN+rVV10 force constants in VASP, 4 runs (104 atoms): 603 to 1,219 s each on 16 vCPUs (AMD EPYC).", "r²SCAN+rVV10 elastic constants in VASP, 6 runs (104 atoms): 1,011 to 1,607 s each on 16 vCPUs (AMD EPYC).", "HSE06 levels in VASP, 4 runs (104 atoms): 299 to 371 s each on 16 vCPUs (AMD EPYC, Intel Xeon).", "r²SCAN optical spectrum in VASP, 4 runs (104 atoms): 624 to 1,466 s each on 16 vCPUs (AMD EPYC, Intel Xeon)."]}